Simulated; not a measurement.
{"formula": "Na2TiGeS5", "space_group": "Cmc2_1", "property": "effective masses", "method": {"name": "r²SCAN without spin–orbit coupling or phonons, as the bare bands' conductivity masses, averaged over each edge's carriers at 300 K", "program": "The DFT code and BoltzTraP2 26.3.1", "known_error": "In our tests against HSE06 with spin–orbit coupling, r²SCAN's mean masses were 8% off for the electrons of 12 semiconductors and 13% off for the holes of nine, which were mostly too light."}, "notes": ["A carrier's mass is the harmonic mean over directions.", "The distance to the next band is the least at one k-point, among the states within 0.1 eV of the edge.", "Values are capped at 50 mₑ. A heavier mass is only rough, and the interpolation's noise can make it far too light.", "Coordinates of k are in the reciprocal axes of the conventional cell.", "The remaining notes are on the crystal's structure and ground state.", "The gap in r²SCAN is typically 20 to 30% too narrow, by our tests."], "caution": "Some of these results are doubtful; see the notes after them.", "values": {"electron_mass_mₑ": 2.3, "electron_masses_by_direction_mₑ": {"along a": 0.83, "along c": 9.1, "along b": "over 50"}, "electron_density_of_states_mass_mₑ": 4.9, "effective_density_of_conduction_states_at_300_K_per_cm3": 2.8e+20, "conduction_bottom_at": "Γ", "distance_to_the_next_conduction_band_eV": 0.0, "hole_mass_mₑ": 0.95, "hole_masses_by_direction_mₑ": {"along a": 0.35, "along c": 3.8, "along b": "over 50"}, "hole_density_of_states_mass_mₑ": 2.7, "effective_density_of_valence_states_at_300_K_per_cm3": 1.1e+20, "valence_top_at": "zone-boundary point k = (0, 1, 0)", "distance_to_the_next_valence_band_eV": 0.0}, "structure": {"cell": {"a": 3.57, "b": 17.133, "c": 12.598}, "sites": [["Na", "4a", 0, 0.1074, 0], ["Na", "4a", 0, 0.1255, 0.3491], ["Ti", "4a", 0, 0.2272, 0.6232], ["Ge", "4a", 0, 0.4325, 0.2398], ["S", "4a", 0, 0.052, 0.6274], ["S", "4a", 0, 0.2848, 0.9984], ["S", "4a", 0, 0.3038, 0.2626], ["S", "4a", 0, 0.3508, 0.6653], ["S", "4a", 0, 0.4943, 0.3862]], "relaxed_in": "r²SCAN", "starting_structure": "a calculated one from the Alexandria database"}, "ground_state": {"method": "r²SCAN", "program": "dft", "energy_above_hull_meV_per_atom": 32, "magnetic_order": "none"}, "notes_on_the_results": {"notes": ["The conduction band comes within 0.02 eV of its bottom at the zone-boundary point k = (0, 1, 0) too.", "Electrons, whose edge lies at Γ: 0.83 mₑ along a, 9.05 along c and 350 along b, with a harmonic mean of 2.28. Their band comes within 0.02 eV of that edge at the zone-boundary point k = (0, 1, 0), where the gap counts as direct. Their density-of-states mass, with all bands and valleys, is 4.94 mₑ. At the edge's own wavevector, the next band lies 0.07 eV higher. Among the states within 0.1 eV of the edge, that vertical distance falls to zero.", "Holes, whose edge lies at the zone-boundary point k = (0, 1, 0): 0.35 mₑ along a, 3.75 along c and 440 along b, with a harmonic mean of 0.95. Their density-of-states mass, with all bands and valleys, is 2.73 mₑ. At the edge's own wavevector, the next band lies 0.14 eV lower. Among the states within 0.1 eV of the edge, that vertical distance falls to zero.", "HSE06 puts the valence top at Γ, so the holes' masses may differ from these."]}, "run_times": {"this_property": ["r²SCAN single point with band energies, 5 runs (18 atoms, 40 k-points): from 14 s (bands at 34 k-points) to 69 s (bands at 320 k-points) on 16 vCPUs (Intel Xeon), summing to 2.5 min.", "BoltzTraP2, band interpolation and Boltzmann transport (18 atoms, 8 bands, 275 irreducible k-points): 4 s on 4 vCPUs (Intel Xeon).", "Together these used 41 vCPU-minutes."]}}